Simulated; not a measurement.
{"formula": "Rb3BiU3Se8", "space_group": "R-3m", "property": "plasma frequency and Fermi velocity", "method": {"name": "r²SCAN+rVV10", "program": "The DFT code and BoltzTraP2 26.3.1", "known_error": "In our tests on 28 metals, its plasma frequencies missed the measured ones by 13% in the median and were mostly too high, most of all in the magnets Fe and FeSn, at 1.7 and 2.6 times the measured."}, "notes": ["BoltzTraP2 interpolated the bands from 366 irreducible k-points. The sums over the Fermi surface are at 300 K, without spin–orbit coupling. The plasma frequency is Drude's, unscreened. All electrons are taken to have one mean free path λ, which isn't calculated. Correlations that make electrons heavier are left out.", "In reality an actinide's 5f bands are much changed by spin–orbit coupling and by correlation, which are left out, so these figures are only a rough guide wherever those bands reach the Fermi level.", "These are the figures of the magnetic order that is given, and can change much with that order.", "The remaining notes are on the crystal's structure and ground state.", "A partly filled 5f shell has several states in r²SCAN, and a calculation can end in one that is up to 0.1 eV per atom above the lowest, with another gap and another ranking of the magnetic orders.", "The ground state's moments on uranium are the spins alone, without the orbital moments that spin–orbit coupling brings. The real moments on uranium, and their order, may be quite different, or they may vanish.", "r²SCAN puts the filled 5f levels of uranium too high and the empty ones too low, which can close a gap, and then makes its magnetic order unreliable.", "r²SCAN+rVV10 can give a metal moments that are too large, or that the real one lacks, and can choose the wrong order."], "caution": "Some of these results are doubtful; see the notes after them.", "values": {"plasma_frequency_eV": 1.35, "rms_fermi_velocity_1e5_m_per_s": 3.14, "resistivity_times_mean_free_path_1e-16_ohm_m2": 86.0, "lowest_plasma_frequency_eV": 0.04, "highest_plasma_frequency_eV": 1.66, "resistivity_times_mean_free_path_along_best_axis_1e-16_ohm_m2": 57.3, "resistivity_times_mean_free_path_along_worst_axis_1e-16_ohm_m2": null, "spin_polarisation_of_current_percent": 100}, "structure": {"cell": {"a": 8.511, "c": 23.91}, "sites": [["Rb", "9d", 0.5, 0, 0.5], ["Bi", "3a", 0, 0, 0], ["U", "9e", 0.5, 0, 0], ["Se", "6c", 0, 0, 0.2669], ["Se", "18h", 0.1638, 0.8362, 0.6003]], "relaxed_in": "r²SCAN+rVV10", "starting_structure": "a calculated one from the Alexandria database"}, "ground_state": {"method": "r²SCAN+rVV10", "program": "dft", "energy_above_hull_meV_per_atom": 7, "magnetic_order": "ferromagnetic", "kind_of_order_is_decided_in_this_method": false}, "notes_on_the_results": {"notes": ["The plasma frequency is 1.66 eV in the ab plane and 0.04 along c, with a root mean square of 1.35.", "The resistivity times λ is 57.3 × 10⁻¹⁶ Ω m² in the ab plane and 61000 along c, with a harmonic mean of 86.0. A product of over 999 isn't given as a value, since it is only rough, and the k-mesh's noise can make it far too low.", "The mean plasma frequency is 1.35 eV for the majority spin and 0.00 eV for the minority spin, which add in squares. In these sums the two spins have 0.24 and 0.00 states per eV and atom. With one relaxation time, the current's spin polarisation is 100%, in favour of the majority spin.", "A plasma frequency under 0.2 eV may be mostly the k-mesh's noise.", "The remaining notes are on the crystal's structure and ground state.", "The magnetic order is undecided, since the lowest states are too close to rank with confidence."]}, "run_times": {"this_property": ["r²SCAN+rVV10 single point with band energies, 7 runs (15 atoms, 256 k-points, spin-polarised): from 4.2 min (bands at 28 k-points) to 15 min (bands at 366 k-points) on 16 vCPUs, summing to 71 min.", "BoltzTraP2, band interpolation and Boltzmann transport, 4 runs (15 atoms, 5 bands): from 3 s (28 irreducible k-points) to 4 s (366 irreducible k-points) on 4 vCPUs, summing to 14 s.", "Together these used 19 vCPU-hours."]}}